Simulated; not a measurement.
{"formula": "Cs4Rb3KH8", "space_group": "R-3m", "property": "relaxed structure and formation energy", "method": {"name": "r²SCAN+rVV10", "program": "dft"}, "notes": ["A learned potential took the relaxation's first steps, and DFT finished it. No distortion of lower symmetry was looked for, except any that an order of spins or orbitals brings, so the crystal may be unstable against one.", "The hull is built from a list of measured and predicted phases of these elements, in the same method. Most of those were relaxed by a learned potential and then loosely by DFT, which in a few left the potential's cell as it was.", "The formation energy leaves out zero-point energy, which matters with so much hydrogen.", "A label such as Cs1 counts that element's sites, in the structure's order.", "The formation energy is relative to bcc Cs, bcc Rb, bcc K and H₂ molecules.", "Our list of phases has no other structure of this formula, so none was compared.", "The gap in r²SCAN+rVV10 is typically 20 to 30% too narrow, by our tests."], "caution": "Some of these results are doubtful; see the notes after them.", "structure": {"cell": {"a": 8.551, "c": 21.273}, "sites": [["Cs", "3a", 0, 0, 0], ["Cs", "9e", 0.5, 0, 0], ["Rb", "9d", 0.5, 0, 0.5], ["K", "3b", 0, 0, 0.5], ["H", "6c", 0, 0, 0.2446], ["H", "18h", 0.1638, 0.8362, 0.5767]], "relaxed_in": "r²SCAN+rVV10", "before_relaxation": {"source": "a calculated one from the Alexandria database", "space_group": "R-3m", "cell": {"a": 8.668, "c": 21.384}, "sites": [["Cs", "3a", 0, 0, 0], ["Cs", "9e", 0.5, 0, 0], ["Rb", "9d", 0.5, 0, 0.5], ["K", "3b", 0, 0, 0.5], ["H", "6c", 0, 0, 0.2451], ["H", "18h", 0.1641, 0.8359, 0.5772]]}}, "values": {"formation_energy_eV_per_atom": -0.282, "energy_above_hull_meV_per_atom": 12, "cohesive_energy_eV_per_atom": 1.86, "band_gap_eV": 2.66, "density_g_per_cm3": 3.09, "volume_Å3_per_atom": 28.07, "magnetic_order": "none", "dimensions_of_bonding": 3, "is_polar": false, "nearest_neighbours_Å": {"K–H": 2.92, "Rb–H": 2.97, "Cs–H": 3.11}, "neighbours": {"Cs1": "6 H at 3.16 Å [CsH₆ octahedron]", "Cs2": "6 H at 3.11 Å [CsH₆ octahedron, angles 85 to 95°]", "Rb": "6 H (2 at 2.97 and 4 at 2.98 Å) [RbH₆ octahedron, angles 86 to 94°]", "K": "6 H at 2.92 Å [KH₆ octahedron]", "H1": "3 Rb at 2.97 Å and 3 Cs at 3.11 Å", "H2": "1 K at 2.92 Å, 2 Rb at 2.98 Å and 3 Cs (2 at 3.11 and 1 at 3.16 Å)"}, "lowest_mixture_of_other_formulas": [{"formula": "CsH", "space_group": "Pm-3m", "share_of_atoms": 0.5, "formation_energy_eV_per_atom": -0.3, "structure_is_from": "the Materials Project"}, {"formula": "RbH", "space_group": "Fm-3m", "share_of_atoms": 0.375, "formation_energy_eV_per_atom": -0.279, "structure_is_from": "the Materials Project"}, {"formula": "KH", "space_group": "Fm-3m", "share_of_atoms": 0.125, "formation_energy_eV_per_atom": -0.309, "structure_is_from": "the Materials Project"}], "energy_above_that_mixture_meV_per_atom": 12}, "notes_on_the_results": {"notes": ["The CsH in the mixture lies 7 meV per atom below a measured form, which is in space group Fm-3m (COD 9008622).", "No moments survive from a start with parallel spins.", "Whether the band gap is direct is left open, since the calculated cell is nearly 4 copies of a smaller one, whose bands it folds together."], "on_the_method": {"known_error": "On compounds with a large volume per atom in our tests, it missed measured formation enthalpies by 0.06 eV per atom and volumes by 1.7% on average. Its competing phases and elements may have used any of our builds. Put on one zero, their energies agreed within 0.13 meV per atom in nine of ten, but about one magnetic run in fifty ended in another state."}}, "run_times": {"relaxation_and_ground_state": ["The learned potential PET-MAD, first guess at the structure, which DFT may not use (16 atoms): 9 s on 4 vCPUs (Intel Xeon).", "r²SCAN+rVV10 single point, 2 runs (16 atoms): 13 s (3×3×3 k-mesh, spin-polarised) and 18 s (108 k-points) on 4 vCPUs (Intel Xeon).", "r²SCAN+rVV10 relaxation (16 atoms, 3×3×3 k-mesh, 4 steps): 11 s on 16 vCPUs (Intel Xeon).", "r²SCAN+rVV10 single point with band energies (16 atoms, 3×3×3 k-mesh, bands at 35 k-points): 4 s on 16 vCPUs (AMD EPYC).", "r²SCAN+rVV10 single point with band energies (16 atoms, 3×3×3 k-mesh, bands at 3 k-points): 9 s on 4 vCPUs (Intel Xeon).", "Together these used 7.3 vCPU-minutes."]}}